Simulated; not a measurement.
{"formula": "K6Yb3P5S20", "space_group": "C2/c", "property": "a calculation that gave no result", "of": "relaxed structure and ground state", "method": {"name": "revPBE+D3", "program": "dft", "in_general": "The crystal is relaxed with density functional theory in a plane-wave PAW code, using revPBE+D3, with spin. That is revPBE, a GGA functional, with the D3(BJ) correction for dispersion forces. DFT starts from a learned potential's guess (PET-MAD or PET-OMat) where that lies near the starting structure, and from the starting structure too where the guess goes far. A few collinear magnetic orders are tried wherever a moment survives, and the relaxation keeps the starting symmetry unless such an order lowers it. All this is at 0 K, for perfectly ordered crystals, without zero-point energy, spin–orbit coupling or a Hubbard U."}, "notes": ["Its times may leave out other runs that it had begun."], "structure": {"relaxed_in": null, "starting_structure": "a measured one from the Crystallography Open Database", "before_relaxation": {"space_group": "C2/c", "cell": {"a": 27.12, "b": 12.551, "c": 25.193, "beta": 118.94}, "sites": [["K", "8f", 0.0308, 0.1786, 0.0217], ["K", "8f", 0.0686, 0.2107, 0.2303], ["K", "8f", 0.0722, 0.2054, 0.732], ["K", "8f", 0.1682, 0.3326, 0.577], ["K", "8f", 0.1779, 0.4018, 0.3624], ["K", "8f", 0.2178, 0.2899, 0.0736], ["Yb", "8f", 0.0141, 0.4903, 0.8775], ["Yb", "8f", 0.125, 0.0062, 0.4374], ["Yb", "8f", 0.2327, 0.0302, 0.2434], ["P", "8f", 0.0674, 0.2624, 0.4078], ["P", "8f", 0.0831, 0.2621, 0.9056], ["P", "8f", 0.1267, 0.4623, 0.69], ["P", "8f", 0.1697, 0.0006, 0.5947], ["P", "8f", 0.1773, 0.0278, 0.3362], ["S", "8f", 0.021, 0.1267, 0.3848], ["S", "8f", 0.0341, 0.1338, 0.8969], ["S", "8f", 0.0454, 0.356, 0.4604], ["S", "8f", 0.0503, 0.3509, 0.332], ["S", "8f", 0.0505, 0.3483, 0.8263], ["S", "8f", 0.0679, 0.3733, 0.6204], ["S", "8f", 0.0821, 0.4445, 0.2177], ["S", "8f", 0.0863, 0.3658, 0.9706], ["S", "8f", 0.0935, 0.0479, 0.5278], ["S", "8f", 0.0951, 0.0302, 0.3158], ["S", "8f", 0.1503, 0.2248, 0.4515], ["S", "8f", 0.1599, 0.2024, 0.9277], ["S", "8f", 0.163, 0.1311, 0.1393], ["S", "8f", 0.1736, 0.4496, 0.1634], ["S", "8f", 0.1819, 0.3695, 0.7601], ["S", "8f", 0.1911, 0.1003, 0.7954], ["S", "8f", 0.1958, 0.1628, 0.3013], ["S", "8f", 0.2087, 0.1166, 0.6585], ["S", "8f", 0.2154, 0.0325, 0.0523], ["S", "8f", 0.2264, 0.0249, 0.4279]]}}, "notes_on_the_results": {"notes": ["It was stopped before it finished."]}, "run_times": {"this_calculation": ["The learned potential PET-MAD, first guess at the structure, which DFT may not use (136 atoms): 44 s on 4 vCPUs (AMD EPYC).", "revPBE+D3 single point, 19 runs (136 atoms): from 2.4 min (15 k-points, light settings) to 2.4 h (15 k-points, spin-polarised, light settings) on 16 vCPUs, summing to 20 h.", "revPBE+D3 single point, 18 runs (136 atoms, spin-polarised): from 31 min (30 k-points) to 3.0 h (15 k-points, light settings) on 32 vCPUs, summing to 30 h.", "revPBE+D3 single point, with its SCF unconverged, 72 runs (136 atoms, spin-polarised): from 12 min (3 k-points) to 5.6 h (15 k-points, light settings) on 16 vCPUs, summing to 143 h.", "revPBE+D3 relaxation (136 atoms, 9 k-points, spin-polarised, 9 steps): 89 min on 16 vCPUs (AMD EPYC).", "revPBE+D3 relaxation (136 atoms, 12 k-points, spin-polarised, 12 steps): 15 h on 32 vCPUs (Intel Xeon).", "revPBE+D3 relaxation, with its SCF unconverged (136 atoms, 12 k-points, spin-polarised): 69 min on 16 vCPUs (AMD EPYC).", "revPBE+D3 single point, out of memory, 42 runs (136 atoms, 15 k-points, spin-polarised, light settings): 1 s each on 32 vCPUs (AMD EPYC), summing to 42 s.", "Together these used 4103 vCPU-hours."]}}